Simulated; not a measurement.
{"formula": "CaZn2P2", "space_group": "P-3m1", "property": "the gap's shift by zero-point motion and by warming, and its slope", "method": {"name": "the gap with temperature, starting from the crystal as relaxed in r²SCAN", "program": "VASP 6.6.1; our DFT code; the learned potential PET-OMAD; the learned potential PET-MAD", "settings": {"functional": "r2SCAN"}, "run_in": "r²SCAN", "by_quantity": ["band gap: r²SCAN's gap plus its shift to 300 K, by r²SCAN's harmonic phonons, and in part a learned potential's expansion of a structure that it relaxed and DFT didn't", "slope of the gap with temperature, zero-point shift of the gap: r²SCAN's harmonic phonons, and in part a learned potential's expansion of a structure that it relaxed and DFT didn't"], "in_general": "Second-order perturbation theory (Allen, Heine and Cardona, non-adiabatic) shifts the ground state's band edges by PBEsol's or r²SCAN's harmonic phonons, corrected for long polar waves. Thermal expansion comes from a learned potential, which relaxes the crystal itself, and its effect from the ground state's method. Anharmonicity, spin–orbit coupling and excitons are omitted. PBE's zero-point shifts mostly lie within 25% of measured ones (Miglio and others, 2020), and slopes are usually too gentle. A run that names no functional takes r²SCAN where the tool allows that for the crystal, and otherwise PBEsol. In our tests on 15 crystals, r²SCAN's zero-point shifts were 40% over measured ones at the median. PBEsol's shifts are ABINIT's or Quantum ESPRESSO 7.5's, with our own pseudopotentials. r²SCAN's are VASP's, from displaced supercells. Our scripts join the sums and work out α, the expansion, supercells' force constants and, outside ABINIT, the longest waves."}, "values": {"zero-point_shift_of_the_gap_with_r²SCAN's_phonons_in_meV": -54, "shift_of_the_gap_at_300_K_from_the_static_crystal's_with_r²SCAN's_phonons_in_meV": -83, "change_of_the_gap_with_temperature_near_300_K_with_r²SCAN's_phonons_in_meV/K": -0.153, "change_of_the_gap_with_temperature_near_300_K_at_a_fixed_lattice_with_r²SCAN's_phonons_in_meV/K": -0.187, "zero-point_shift_of_the_gap_at_a_fixed_lattice_with_r²SCAN's_phonons_in_meV": -58, "shift_of_the_gap_at_300_K_at_a_fixed_lattice_with_r²SCAN's_phonons_in_meV": -94, "band_gap_at_300_K_with_r²SCAN's_phonons_in_eV": 1.03, "Fröhlich_coupling_α_of_the_more_strongly_coupled_carrier_with_r²SCAN's_phonons": 0.6}, "structure": {"cell": {"a": 4.013, "c": 6.812}, "sites": [["Ca", "1a", 0, 0, 0], ["Zn", "2d", "1/3", "2/3", 0.3668], ["P", "2d", "1/3", "2/3", 0.7367]], "relaxed_in": "r²SCAN", "starting_structure": "a measured one from the Crystallography Open Database"}, "notes_on_the_results": {"notes": ["The gap with temperature, by the non-adiabatic theory of Allen, Heine and Cardona in VASP, with r²SCAN's electrons and harmonic phonons in the ground state's own cell. Between the ground state's band edges this calculation has a gap of 1.12 eV.", "At a fixed lattice, zero-point motion moves the valence edge (at Γ) by +19 meV and the conduction edge (at M) by −39, and so the gap by −58. At 300 K these are +20, −74 and −94 meV.", "For comparison, the long-range field of polar phonons alone would bind a hole by 21 meV (α = 0.52, with ⟨√m⟩² = 0.35 electron masses), and an electron by 24 meV (α = 0.6, with ⟨√m⟩² = 0.47 electron masses). That is Fröhlich's αħω, with ε∞ = 9.6, ε₀ = 17.7 and a mean polar phonon of 40 meV. The Born charges and ε∞ are by perturbation theory in our DFT code, with r²SCAN.", "The phonons' mean energy is 24 meV. The atoms' root mean square displacements along one axis at 0 and 300 K are, in pm: P 4.9 and 8.1; Ca 5.1 and 9.0; Zn 4.7 and 9.7.", "The thermal expansion is by the quasi-harmonic approximation to first order, in the learned potential PET-OMAD, on a structure that the potential relaxed and DFT didn't. Put on the ground state's own cell, it changes the volume by +0.64% at 0 K and +1.45% at 300 K, by which temperature it has changed a by +0.48% and c by +0.48%. In r²SCAN that moves the gap by +4 and +12 meV, with a slope of +0.034 meV/K near 300 K. A second learned potential, PET-MAD, gives its own expansion, likewise of a structure that it relaxed, by which the gap in r²SCAN moves by +6 and +15 meV, with a slope of +0.042 meV/K. Such potentials' expansions are typically 10 to 20% off measurement, and they often err on which axis expands more.", "In all, the gap lies −54 meV from the static crystal's at 0 K, and −83 meV at 300 K. Near 300 K it changes by −0.153 meV/K: −0.187 by vibrations and +0.034 by expansion. With r²SCAN's static gap of 1.12 eV, that leaves 1.03 eV at 300 K.", "The phonons were calculated in one supercell, of 90 atoms and with one wave vector for its electrons, and interpolated to a mesh of 24×24×14, with a correction for longer polar waves. Halving that mesh moves the shifts at 0 and 300 K by 10 and 9 meV, and the slope by 0.00 meV/K."], "on_the_method": {"caveats": ["A second learned potential, PET-MAD, gives its own expansion, likewise of a structure that it relaxed, by which the gap in r²SCAN moves by +6 and +15 meV, with a slope of +0.042 meV/K. Such potentials' expansions are typically 10 to 20% off measurement, and they often err on which axis expands more."]}}, "run_times": {"this_calculation": ["Our DFT code, r²SCAN single point, 8 runs (5 atoms): from 4 s (288 k-points) to 6 s (450 k-points) on 4 vCPUs (AMD EPYC), summing to 40 s.", "Our DFT code, r²SCAN DFPT permittivity and Born charges with their ground state (5 atoms, 288 k-points, further k-points of its own for the field's response): 38 s on 4 vCPUs (AMD EPYC).", "The learned potential PET-OMAD, relaxation, and quasi-harmonic phonons in supercells (5-atom unit cell): 34 s on 4 vCPUs (Intel Xeon).", "Our DFT code, r²SCAN single point with band energies, 8 runs (5 atoms, 144 k-points): from 5 s (bands at 52 k-points) to 8 s (bands at 47 k-points) on 4 vCPUs (AMD EPYC), summing to 49 s.", "The learned potential PET-MAD, relaxation, and quasi-harmonic phonons in supercells (5-atom unit cell): 44 s on 4 vCPUs (Intel Xeon)."]}}